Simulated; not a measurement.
{"formula": "Ti4NbZn", "space_group": "C2/m", "property": "orbital make-up of the electronic states", "method": {"name": "r²SCAN, with Löwdin's projections of the states", "program": "our DFT code", "known_error": "In our tests on 61 crystals, our DFT code and VASP agreed within 0.05 eV on a centre and 1 point on a share nine times in ten, but another choice of orbitals often changes a share by 10 to 60% of itself, and typically moves a centre by 0.1 eV, or by 0.3 for an early metal's d and 0.7 for a metal's p."}, "notes": ["Our DFT code projects the states on free atoms' orbitals, made orthogonal by Löwdin's method, and our own script averages over energy, so counts and shares are approximate.", "A shell's centre is the mean energy of the middle 80% of its filled states, over all its element's atoms, and its marks are the means around their 10% and 90% points. Its count includes its share of the bonds, so a formally empty shell has one too.", "In our tests against measurement (in arXiv:1505.05245 and arXiv:2007.11150), r²SCAN put the d states of Zn and Cd 1.6 to 3.2 eV too high.", "Energies are from the Fermi level, and states are counted down to −17 eV. A shell may have gaps between its marks, so its centre is a mean and needn't be a level. Weight in a distant band can pull a mark far out, and the centre too.", "Densities of states are of both spins, and are converged to about 5%, except beside narrow peaks and in dips. Those at the Fermi level are averaged over about 0.1 eV, so beside a steep edge they take in its tail.", "The rest of the states lies in shells that aren't named, such as most elements' outer s, or in no orbital, as between the atoms. Most metals' empty p shells aren't projected on, so their neighbours' counts and shares take in part of that weight."], "caution": "The crystal's structure or ground state is in some doubt; see the notes after the results.", "structure": {"cell": {"a": 9.374, "b": 3.758, "c": 6.051, "beta": 110.52}, "sites": [["Ti", "4i", 0.3375, 0, 0.173], ["Ti", "4i", 0.3327, 0, 0.659], ["Nb", "2a", 0, 0, 0], ["Zn", "2c", 0, 0, 0.5]], "relaxed_in": "r²SCAN", "starting_structure": "a calculated one from the Alexandria database"}, "values": {"filled_shells": {"Ti 3d": {"electrons_per_atom": 3.0, "centre_eV": -1.21, "lower_mark_eV": -2.9, "upper_mark_eV": -0.2}, "Nb 4d": {"electrons_per_atom": 4.7, "centre_eV": -1.6, "lower_mark_eV": -3.0, "upper_mark_eV": -0.5}, "Zn 3d": {"electrons_per_atom": 9.9, "centre_eV": -7.0, "lower_mark_eV": -7.1, "upper_mark_eV": -6.9}}, "states_at_the_fermi_level_per_eV_per_atom": 0.96, "mean_states_per_eV_per_atom_in_ranges_from_the_fermi_level": {"−1.5 to 0 eV": 1.29, "−0.3 to 0 eV": 1.12, "0 to 0.3 eV": 0.92, "0 to 1.5 eV": 1.06}, "shares_at_the_fermi_level_percent": {"Ti 3d": 74, "Nb 4d": 11, "the rest": 15}, "states_at_the_fermi_level_per_eV_per_atom_of_its_element": {"Ti 3d": 1.07, "Nb 4d": 0.61, "Zn 3d": 0.018}}, "ground_state": {"method": "r²SCAN", "program": "our DFT code", "energy_above_hull_meV_per_atom": 46, "magnetic_order": "antiferromagnetic", "kind_of_order_is_decided_in_this_method": false}, "notes_on_the_results": {"notes": ["Within 1.5 eV of the Fermi level the density of states, per eV and atom and averaged over about 0.1 eV, is highest (1.57) at −0.50 eV. Within 1.5 eV of the Fermi level it is lowest (0.91) at +0.15 eV.", "The remaining notes are on the crystal's structure and ground state.", "The magnetic order is undecided, since the lowest states are too close to rank with confidence. DFT often gives a metal weak moments that the real one lacks, so this one's may not be real."]}, "run_times": {"this_property": ["Our DFT code, r²SCAN single point with density of states (12 atoms, 10×10×10 k-mesh, 19×19×19 k-mesh for the density of states, spin-polarised): 3.7 min on 16 vCPUs (AMD EPYC)."]}}